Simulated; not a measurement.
{"formula": "Na2LiAgCl4", "space_group": "Imma", "property": "orbital make-up of the electronic states", "method": {"name": "r²SCAN, with Löwdin's projections of the states", "program": "our DFT code", "known_error": "In our tests on 61 crystals, our DFT code and VASP agreed within 0.05 eV on a centre and 1 point on a share nine times in ten, but another choice of orbitals often changes a share by 10 to 60% of itself, and typically moves a centre by 0.1 eV, or by 0.3 for an early metal's d and 0.7 for a metal's p."}, "notes": ["Our DFT code projects the states on free atoms' orbitals, made orthogonal by Löwdin's method, and our own script averages over energy, so counts and shares are approximate.", "A shell's centre is the mean energy of the middle 80% of its filled states, over all its element's atoms, and its marks are the means around their 10% and 90% points. Its count includes its share of the bonds, so a formally empty shell has one too.", "Energies are from the valence-band top, and states are counted down to −12 eV, or −17 for Cl 3p. A shell may have gaps between its marks, so its centre is a mean and needn't be a level. Weight in a distant band can pull a mark far out, and the centre too.", "The shares of the highest filled and the lowest empty state are means over any states that are degenerate with them. Those within 0.3 eV can differ, since a flatter band nearby can outweigh that state.", "The remaining notes are on the crystal's structure and ground state.", "r²SCAN puts Cu's and Ag's filled d levels too high, so such a compound's gap is typically 1 to 2 eV too narrow, and can close."], "caution": "Some of these results are doubtful; see the notes after them.", "structure": {"cell": {"a": 7.741, "b": 7.81, "c": 10.988}, "sites": [["Na", "4a", 0, 0, 0], ["Na", "4c", 0.25, 0.25, 0.25], ["Li", "4d", 0.25, 0.25, 0.75], ["Ag", "4b", 0, 0, 0.5], ["Cl", "8h", 0, 0.0132, 0.7506], ["Cl", "8i", 0.2495, 0.25, 0.9921]], "relaxed_in": "r²SCAN", "starting_structure": "a calculated one from the Alexandria database"}, "values": {"filled_shells": {"Ag 4d": {"electrons_per_atom": 9.9, "centre_eV": -1.51, "lower_mark_eV": -3.2, "upper_mark_eV": -0.2}, "Cl 3p": {"electrons_per_atom": 5.7, "centre_eV": -2.53, "lower_mark_eV": -3.6, "upper_mark_eV": -1.1}}, "shares_within_0.3_eV_of_the_valence_band_top_percent": {"Ag 4d": 55, "Cl 3p": 44, "the rest": 2}, "shares_within_0.3_eV_of_the_conduction_band_bottom_percent": {"Cl 3p": 6, "the rest": 94}, "shares_of_the_highest_filled_state_percent": {"Ag 4d": 54, "Cl 3p": 45, "the rest": 1}, "shares_of_the_lowest_empty_state_percent": {"Cl 3p": 3, "the rest": 97}}, "ground_state": {"method": "r²SCAN", "program": "our DFT code", "energy_above_hull_meV_per_atom": 19, "magnetic_order": "none"}, "notes_on_the_results": {"notes": ["The rest of the states lies in shells that aren't named, such as most elements' outer s, or in no orbital, as between the atoms. At the conduction-band bottom it is so large that the named shells are a poor description. Most metals' empty p shells aren't projected on, so their neighbours' counts and shares take in part of that weight."]}, "run_times": {"this_property": ["Our DFT code, r²SCAN single point with density of states (16 atoms, 4×4×4 k-mesh, 9×9×9 k-mesh for the density of states): 39 s on 16 vCPUs (Intel Xeon)."]}}